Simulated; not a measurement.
{"material": "amorphous SiO₂/largely crystalline HfO₂ with an oxide layer of 50% Be and 50% La, at 3.6×10¹⁴ cations/cm²", "family": "thinner and thicker dipole layers between amorphous silica and largely crystalline hafnia", "design": {"dopant": "La", "codopant": "Be", "share": 50, "cations": 4}, "added_cations_1e14_per_cm2": {"Be": 1.81, "La": 1.81}, "method": "Learned potentials made this structure. NEP89 quenched the two films, and PET-MAD relaxed them, and then, with every mass set to 25 u, melted the middle of the stack at 5000 K, held it at 3200 K for 4.5 ps, cooled it to 1400 K in 9 ps and then to 100 K, and relaxed it. r²SCAN at 500 eV (PAW, Γ point, dipole correction) then relaxed it for up to 12 steps, towards 0.12 eV/Å. Atoms tagged 0 stayed where the potentials put them, and those tagged 2 moved as one body. The undoped stacks' and crystalline oxides' values were calculated beforehand in the DFT code, with the same PAW files. A threshold shift is the vacuum step of a blank, which is the same stack with a layer of HfO₂, less this stack's. The blank's layer has as many cations as this one. What HSE06 adds to the blank is taken from a blank with eight. No cell was tested for whether bonds still join the silica to the hafnia.", "check_against_measurements": "At this dose the method failed its check. With La, Al and Y, mean shifts from the blank were 0.165 V off, where predicting no shift gives 0.166, though the three came out in the measured order. From the stack with no layer, which wasn't the check's zero, they were 0.05 V off. The measured values were interpolated or scaled from other doses, and the other elements and quantities are unchecked at this one. No measured shift was compared for Be. Measured with La alone, in other stacks: −55 mV for each 10¹⁴/cm² (Suarez-Segovia et al., IEEE Electron Device Letters), and −0.35 V from a cap of unknown dose (Sato et al., VLSI Symposium 2008).", "limits": "There is no silicon channel, gate metal or fixed charge, and the layer was put at the interface by hand. The potentials have no explicit long-range electrostatics. PET-MAD's energies favour large dipoles more than r²SCAN's do, so it probably exaggerates differences between layers. The slab's free faces can set its gap. The melt's height is fixed by an assumed volume for each oxide, which the added thickness mostly repeats.", "note": "This is one small glass. Its step scatters from glass to glass by 0.6 to 1.2 V, depending on the layer, so only the mean of many is a prediction. A state's shares are as the DFT code divides it among the atoms, and another division would give other shares.", "zero_of_the_shifts": "The blank only adds HfO₂ to HfO₂, which should shift nothing, yet its vacuum step lies 0.21 ± 0.05 V from that of the stack with no layer, for an unknown cause. So the zero of these shifts is unsure by about that much, and those from the blank were mostly more negative than the measured ones.", "threshold_shift_of_all_cells_V": {"mean": -0.301, "standard_error": 0.077, "cells": 127, "mean_from_the_stack_with_no_layer": -0.089}, "r2SCAN": {"vacuum_step_hafnia_less_silica_eV": -1.286, "slab_gap_eV": 4.067, "highest_filled_state_shares": {"Si": 0.0, "O": 0.95, "Hf": 0.05, "Be": 0.0, "La": 0.0}, "lowest_empty_state_shares": {"Si": 0.0, "O": 0.03, "Hf": 0.0, "Be": 0.0, "La": 0.97}, "threshold_shift_V": 0.054, "largest_force_left_eV_per_angstrom": 0.095, "dopants": {"Be": {"effective_coordination_number": 2.95, "oxygen_bond_angstrom": 1.536, "share_of_its_oxygens_on_Si": 0.5, "share_of_its_oxygens_on_Hf": 0.5}, "La": {"effective_coordination_number": 3.48, "oxygen_bond_angstrom": 2.344, "share_of_its_oxygens_on_Si": 0.67, "share_of_its_oxygens_on_Hf": 0.33}}, "Si_O_Si_bridges": 43, "oxygens_on_one_Si": 10, "O_O_bonds": 0}, "structure_from_the_learned_potentials": {"cell_angstrom": [10.5, 10.5, 28.0], "elements": "Si Si O O Si O Si O Si Si O O O O O O Si O O Si O O Si O O O O O Si O O O O Si O O Si Si O O Si O Si Si O O Si Si O O O O O O Si O O O O O O O Si O O Si O Si Si O O Si O O O Hf Hf O Hf Hf O Hf Hf O O O O O O Hf O O O O O O O O O Hf Hf O O O Hf Hf O O O Hf O O O O Hf O Hf O O Hf Hf O Hf Hf Hf Hf O O O O O Hf O Hf O O O O O Hf O O O Hf Be O O La O Be O O La", "tags": "101011110001111000100001101100000001100111100011101010011100011000010001112212221112122122111221222121121112122221211122121121211122221121211122111111111", "positions_angstrom": [[2.082, 2.951, 13.174], [3.743, 7.962, 6.361], [1.326, 4.386, 13.056], [6.683, 7.696, 8.256], [8.414, 4.509, 14.828], [1.277, 7.875, 9.657], [9.05, 9.191, 12.314], [2.732, 5.624, 9.449], [7.82, 4.75, 7.414], [2.595, 2.684, 7.691], [5.491, 1.182, 6.528], [1.548, 9.036, 15.136], [5.508, 2.551, 12.619], [0.936, 1.803, 13.205], [6.163, 9.676, 10.322], [7.615, 5.301, 8.933], [2.109, 6.927, 8.671], [10.08, 1.79, 8.527], [6.186, 7.047, 10.68], [6.416, 6.373, 9.141], [4.412, 10.348, 8.49], [3.906, 3.559, 8.01], [4.159, 0.345, 6.953], [9.681, 6.444, 10.336], [5.112, 9.109, 12.677], [9.396, 4.462, 7.251], [4.479, 1.188, 10.762], [1.368, 9.714, 12.696], [6.806, 7.455, 6.645], [1.114, 6.364, 7.539], [6.284, 1.548, 9.024], [2.072, 2.208, 9.127], [2.573, 7.153, 5.509], [4.028, 4.717, 9.131], [5.128, 5.672, 8.478], [10.493, 3.292, 10.571], [10.138, 7.863, 9.751], [6.64, 1.864, 7.459], [7.368, 5.939, 6.389], [2.934, 2.829, 11.834], [0.902, 8.547, 13.754], [7.845, 3.738, 13.488], [0.916, 5.586, 14.085], [9.496, 8.738, 6.717], [3.752, 9.564, 6.061], [1.523, 3.654, 7.017], [0.498, 0.54, 12.289], [0.592, 2.053, 9.758], [4.703, 3.982, 10.431], [0.493, 5.216, 5.321], [7.39, 5.671, 15.241], [6.892, 3.44, 7.182], [3.141, 2.673, 14.364], [9.544, 8.254, 8.278], [1.056, 6.641, 5.947], [9.69, 8.958, 10.844], [1.234, 6.994, 13.335], [9.393, 0.283, 12.552], [3.296, 7.754, 7.926], [2.926, 1.389, 6.8], [8.011, 1.134, 7.061], [9.77, 8.486, 13.591], [4.473, 2.684, 11.39], [10.473, 7.84, 5.764], [5.292, 7.533, 6.029], [9.605, 1.288, 7.033], [10.063, 10.273, 6.651], [5.35, 0.393, 9.675], [0.107, 3.94, 6.313], [7.954, 8.522, 6.174], [10.096, 2.412, 5.925], [6.13, 8.57, 11.527], [5.728, 0.25, 16.807], [5.675, 7.622, 17.038], [1.891, 3.992, 20.862], [8.611, 0.491, 22.244], [7.073, 2.155, 16.925], [4.61, 7.497, 20.668], [3.364, 0.493, 22.253], [6.025, 2.243, 21.143], [8.189, 7.657, 17.047], [1.607, 9.015, 17.139], [1.798, 2.23, 17.57], [9.862, 3.995, 20.657], [0.453, 2.183, 19.099], [9.861, 0.494, 20.661], [4.66, 2.247, 22.62], [5.704, 9.298, 19.034], [4.61, 0.497, 20.665], [0.778, 5.743, 21.143], [6.008, 4.027, 17.092], [0.41, 7.348, 17.074], [8.269, 0.37, 16.946], [9.859, 7.494, 20.658], [1.89, 7.495, 20.863], [3.206, 3.827, 16.904], [9.908, 2.246, 22.617], [7.468, 9.244, 22.667], [7.468, 5.739, 22.672], [7.067, 9.266, 17.501], [6.025, 9.243, 21.145], [6.351, 1.973, 14.94], [3.237, 2.22, 18.949], [2.218, 2.244, 22.679], [9.578, 7.46, 18.558], [9.644, 0.477, 18.516], [0.638, 3.875, 17.213], [2.219, 9.244, 22.678], [0.46, 9.161, 18.931], [3.363, 7.494, 22.255], [7.14, 0.493, 20.852], [4.61, 4.001, 20.668], [1.89, 0.494, 20.865], [3.441, 1.331, 16.494], [0.778, 2.243, 21.147], [5.82, 2.156, 18.814], [6.909, 5.976, 17.137], [5.745, 5.815, 18.972], [9.91, 9.24, 22.618], [8.614, 7.49, 22.244], [9.654, 3.948, 18.557], [7.467, 2.241, 22.666], [4.449, 0.573, 18.436], [4.313, 7.519, 18.531], [0.777, 9.243, 21.146], [1.787, 5.709, 17.347], [7.14, 3.993, 20.853], [2.921, 7.422, 17.07], [8.498, 2.309, 18.5], [3.212, 9.478, 18.376], [7.137, 7.491, 20.86], [3.363, 3.993, 22.254], [9.909, 5.741, 22.614], [8.613, 3.991, 22.242], [8.472, 5.574, 18.404], [0.744, 0.514, 17.159], [4.66, 5.744, 22.629], [9.79, 5.249, 14.218], [2.217, 5.744, 22.674], [4.542, 3.992, 18.536], [3.284, 5.639, 18.75], [8.468, 9.287, 18.954], [4.662, 9.246, 22.624], [6.023, 5.741, 21.151], [3.528, 2.782, 15.815], [0.468, 5.738, 19.035], [1.773, 5.485, 15.383], [9.248, 4.719, 11.544], [0.763, 0.784, 10.731], [6.601, 2.829, 13.662], [8.547, 3.506, 16.122], [7.561, 8.639, 12.31], [4.771, 0.44, 14.28]]}, "structure_after_r2SCAN": {"cell_angstrom": [10.5, 10.5, 28.0], "elements": "Si Si O O Si O Si O Si Si O O O O O O Si O O Si O O Si O O O O O Si O O O O Si O O Si Si O O Si O Si Si O O Si Si O O O O O O Si O O O O O O O Si O O Si O Si Si O O Si O O O Hf Hf O Hf Hf O Hf Hf O O O O O O Hf O O O O O O O O O Hf Hf O O O Hf Hf O O O Hf O O O O Hf O Hf O O Hf Hf O Hf Hf Hf Hf O O O O O Hf O Hf O O O O O Hf O O O Hf Be O O La O Be O O La", "tags": "101011110001111000100001101100000001100111100011101010011100011000010001112212221112122122111221222121121112122221211122121121211122221121211122111111111", "positions_angstrom": [[1.999, 2.84, 13.084], [3.743, 7.962, 6.361], [1.139, 4.221, 12.973], [6.683, 7.696, 8.256], [8.318, 4.254, 14.76], [1.269, 7.876, 9.656], [8.95, 9.113, 12.304], [2.731, 5.622, 9.447], [7.82, 4.75, 7.414], [2.595, 2.684, 7.691], [5.491, 1.182, 6.528], [1.48, 8.784, 15.049], [5.419, 2.525, 12.606], [0.939, 1.614, 13.153], [6.151, 9.673, 10.327], [7.615, 5.301, 8.933], [2.109, 6.927, 8.671], [10.08, 1.79, 8.527], [6.166, 7.028, 10.667], [6.416, 6.373, 9.141], [4.412, 10.348, 8.49], [3.906, 3.559, 8.01], [4.159, 0.345, 6.953], [9.728, 6.332, 10.242], [4.953, 8.99, 12.581], [9.396, 4.462, 7.251], [4.446, 1.174, 10.738], [1.269, 9.522, 12.615], [6.806, 7.455, 6.645], [1.114, 6.364, 7.539], [6.284, 1.548, 9.024], [2.072, 2.208, 9.127], [2.573, 7.153, 5.509], [4.028, 4.717, 9.131], [5.128, 5.672, 8.478], [10.484, 3.16, 10.623], [10.13, 7.793, 9.731], [6.64, 1.864, 7.459], [7.368, 5.939, 6.389], [2.855, 2.804, 11.741], [0.786, 8.366, 13.676], [7.867, 3.458, 13.402], [0.786, 5.405, 14.038], [9.496, 8.738, 6.717], [3.752, 9.564, 6.061], [1.523, 3.654, 7.017], [0.456, 0.386, 12.218], [0.605, 1.974, 9.756], [4.691, 3.973, 10.43], [0.493, 5.216, 5.321], [7.188, 5.343, 15.098], [6.892, 3.44, 7.182], [3.064, 2.607, 14.264], [9.544, 8.254, 8.278], [1.056, 6.641, 5.947], [9.569, 8.817, 10.843], [1.049, 6.805, 13.257], [9.349, 0.192, 12.497], [3.296, 7.754, 7.926], [2.926, 1.389, 6.8], [8.011, 1.134, 7.061], [9.653, 8.389, 13.581], [4.414, 2.668, 11.367], [10.473, 7.84, 5.764], [5.292, 7.533, 6.029], [9.605, 1.288, 7.033], [10.063, 10.273, 6.651], [5.346, 0.39, 9.672], [0.107, 3.94, 6.313], [7.954, 8.522, 6.174], [10.096, 2.412, 5.925], [6.056, 8.53, 11.493], [5.595, -0.04, 16.684], [5.521, 7.275, 16.912], [1.709, 3.644, 20.726], [8.428, 0.143, 22.108], [6.935, 1.834, 16.822], [4.427, 7.149, 20.532], [3.182, 0.145, 22.117], [5.843, 1.895, 21.007], [8.033, 7.309, 16.906], [1.458, 8.682, 17.044], [1.635, 1.899, 17.42], [9.679, 3.647, 20.522], [0.29, 1.857, 18.953], [9.678, 0.146, 20.526], [4.478, 1.898, 22.484], [5.553, 8.964, 18.89], [4.428, 0.149, 20.53], [0.595, 5.395, 21.008], [5.833, 3.678, 16.967], [0.256, 7.018, 16.941], [8.133, 0.039, 16.815], [9.677, 7.146, 20.522], [1.708, 7.147, 20.727], [3.029, 3.556, 16.83], [9.726, 1.898, 22.482], [7.286, 8.896, 22.531], [7.285, 5.391, 22.536], [6.927, 8.93, 17.355], [5.843, 8.895, 21.01], [6.342, 1.686, 14.811], [3.065, 1.872, 18.807], [2.035, 1.895, 22.543], [9.414, 7.111, 18.416], [9.493, 0.138, 18.379], [0.487, 3.542, 17.056], [2.036, 8.896, 22.542], [0.298, 8.824, 18.811], [3.18, 7.145, 22.119], [6.957, 0.145, 20.716], [4.428, 3.653, 20.532], [1.708, 0.145, 20.729], [3.314, 1.088, 16.311], [0.595, 1.895, 21.011], [5.66, 1.827, 18.709], [6.75, 5.634, 17.007], [5.583, 5.472, 18.838], [9.727, 8.891, 22.482], [8.432, 7.142, 22.108], [9.491, 3.613, 18.394], [7.284, 1.893, 22.531], [4.301, 0.256, 18.311], [4.172, 7.193, 18.405], [0.594, 8.894, 21.01], [1.655, 5.37, 17.247], [6.958, 3.645, 20.717], [2.766, 7.096, 16.985], [8.339, 1.969, 18.378], [3.067, 9.173, 18.238], [6.954, 7.143, 20.724], [3.18, 3.645, 22.118], [9.726, 5.392, 22.479], [8.431, 3.642, 22.107], [8.302, 5.242, 18.288], [0.599, 0.175, 17.036], [4.477, 5.396, 22.494], [9.672, 5.087, 14.253], [2.034, 5.396, 22.538], [4.379, 3.67, 18.42], [3.125, 5.32, 18.667], [8.308, 8.943, 18.804], [4.479, 8.898, 22.488], [5.84, 5.393, 21.015], [3.393, 2.568, 15.714], [0.295, 5.388, 18.896], [1.719, 5.258, 15.274], [9.246, 4.642, 11.512], [0.752, 0.653, 10.666], [6.58, 2.606, 13.579], [8.424, 3.278, 16.084], [7.432, 8.65, 12.36], [4.655, 0.241, 14.185]]}, "run_times": ["melt and quench of 2 cells with the learned potential PET-MAD, 64 runs (153 atoms): 1,815 to 4,744 s each on 4 vCPUs (AMD EPYC, Intel Xeon).", "r²SCAN relaxation, 127 runs (153 atoms): 96 to 649 s each on 16 vCPUs (AMD EPYC, Intel Xeon).", "HSE06 single point, 4 runs (153 atoms): 370 to 755 s each on 16 vCPUs (AMD EPYC, Intel Xeon)."]}